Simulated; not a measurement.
{"formula": "CuGeAsS", "space_group": "R3m", "property": "Seebeck coefficient against doping and temperature", "of": {"carriers": "electrons"}, "method": {"name": "Boltzmann equation at a constant relaxation time, on r²SCAN's bands with spin–orbit coupling", "program": "The DFT code and BoltzTraP2 26.3.1", "known_error": "In our tests on six undoped semimetals at 300 K, it had the wrong sign in four, and missed the measured coefficients by 9 to 177 μV/K. In later tests with the DFT code on ScAs and WSi₂, whose bands overlap by over 1 eV, it had the right signs, and missed their small coefficients by up to 7 μV/K. In our tests on 18 doped crystals with gaps under 1 eV in r²SCAN, it missed 76 measured coefficients by 24 μV/K in the median, and nine in ten by under 100."}, "notes": ["BoltzTraP2 interpolated the bands from 541 k-points that symmetry leaves distinct, and misses further points near the edges by about 1 meV.", "Each mass is that of one parabolic band with as many electrons and the same conductivity or Seebeck coefficient. Those are of the electrons alone, and count the undoped crystal's own among them.", "The values without an axis are for grains of all orientations side by side.", "While one sign of carrier conducts, the coefficient depends on how the relaxation time changes with energy, and not on its length. The second set of values has scattering in proportion to the density of states, which in doped crystals missed measurements by more, nearly always falling short, and sometimes had the wrong sign. Among undoped semimetals it had the measured sign in CoSi, NbP, NbAs, TaAs and ScAs, but on r²SCAN's bands not in Fe₂VAl.", "Doping only moves the Fermi level in the static crystal's bands, which is crude at 10²¹ per cm³. Phonon drag and polarons are left out, and whether the crystal can be so doped or so heated isn't calculated.", "The remaining notes are on the crystal's structure and ground state.", "r²SCAN puts Cu's and Ag's filled d levels too high, so such a compound's gap is typically 0.6 to 1.1 eV too narrow, and can close."], "caution": "Some of these results are doubtful; see the notes after them.", "structure": {"cell": {"a": 3.843, "c": 18.811}, "sites": [["Cu", "3a", 0, 0, 0], ["Ge", "3a", 0, 0, 0.4823], ["As", "3a", 0, 0, 0.8728], ["S", "3a", 0, 0, 0.3642]], "relaxed_in": "r²SCAN", "starting_structure": "a calculated one from the Alexandria database"}, "values": {"net_doping_per_cm3": [1e+18, 1e+19, 1e+20, 1e+21], "seebeck_coefficient_microvolt_per_K": {"300 K": [-71, -85, -93, -29], "600 K": [-77, -84, -116, -56], "900 K": [-82, -85, -112, -81]}, "seebeck_coefficient_with_scattering_by_density_of_states_microvolt_per_K": {"300 K": [-89, -92, -63, -9], "600 K": [-92, -93, -87, -18], "900 K": [-90, -91, -89, -30]}, "seebeck_coefficient_by_axis_microvolt_per_K": {"a": {"300 K": [-58, -74, -94, -31], "600 K": [-65, -72, -114, -59], "900 K": [-70, -74, -107, -86]}, "c": {"300 K": [-111, -116, -91, -21], "600 K": [-117, -120, -124, -44], "900 K": [-120, -122, -128, -66]}}, "conductivity_over_relaxation_time_1e18_per_ohm_m_s": {"300 K": [4.7, 5.1, 12, 91], "600 K": [11, 11, 16, 90], "900 K": [18, 18, 22, 87]}, "conductivity_over_relaxation_time_by_axis_1e18_per_ohm_m_s": {"a": {"300 K": [5.3, 5.6, 14, 110], "600 K": [12, 12, 17, 110], "900 K": [21, 21, 25, 100]}, "c": {"300 K": [3.5, 3.9, 10, 60], "600 K": [7.5, 7.8, 12, 59], "900 K": [12, 12, 15, 56]}}, "undoped_seebeck_coefficient_microvolt_per_K": {"300 K": -70, "600 K": -76, "900 K": -81}, "undoped_seebeck_coefficient_with_scattering_by_density_of_states_microvolt_per_K": {"300 K": -88, "600 K": -92, "900 K": -90}, "undoped_seebeck_coefficient_by_axis_microvolt_per_K": {"a": {"300 K": -56, "600 K": -64, "900 K": -70}, "c": {"300 K": -110, "600 K": -117, "900 K": -120}}, "undoped_conductivity_over_relaxation_time_1e18_per_ohm_m_s": {"300 K": 4.7, "600 K": 10, "900 K": 18}, "undoped_conductivity_over_relaxation_time_by_axis_1e18_per_ohm_m_s": {"a": {"300 K": 5.3, "600 K": 12, "900 K": 21}, "c": {"300 K": 3.5, "600 K": 7.5, "900 K": 12}}, "undoped_carriers_of_each_sign_per_cm3": {"300 K": 2.7e+19, "600 K": 6.5e+19, "900 K": 1.2e+20}, "fermi_level_above_the_conduction_band_bottom_eV": {"300 K": [0.03, 0.03, 0.1, 0.39], "600 K": [0.04, 0.04, 0.09, 0.39], "900 K": [0.05, 0.05, 0.09, 0.37]}, "conductivity_mass_in_electron_masses": {"300 K": [0.23, 0.23, 0.23, 0.31], "600 K": [0.24, 0.24, 0.25, 0.31], "900 K": [0.26, 0.26, 0.27, 0.32]}, "seebeck_mass_in_electron_masses": {"300 K": [0.77, 0.77, 0.77, 0.96], "600 K": [0.79, 0.79, 0.79, 0.95], "900 K": [0.82, 0.82, 0.83, 0.96]}, "highest_power_factor_over_relaxation_time_1e10_W_per_m_K2_s": {"300 K": 11, "600 K": 31, "900 K": 59}, "doping_at_that_power_factor_per_cm3": {"300 K": 1e+20, "600 K": 4e+20, "900 K": 7e+20}, "seebeck_coefficient_at_that_power_factor_microvolt_per_K": {"300 K": -89, "600 K": -91, "900 K": -93}, "with_a_coefficient_of_at_least_100_microvolt_per_K": {"highest_power_factor_over_relaxation_time_1e10_W_per_m_K2_s": {"300 K": 10, "600 K": 30, "900 K": 58}, "doping_at_that_power_factor_per_cm3": {"300 K": 8e+19, "600 K": 3e+20, "900 K": 6e+20}, "seebeck_coefficient_at_that_power_factor_microvolt_per_K": {"300 K": -100, "600 K": -101, "900 K": -100}}, "overlap_of_these_bands_eV": 0.03}, "ground_state": {"method": "r²SCAN", "program": "dft", "energy_above_hull_meV_per_atom": 0, "magnetic_order": "none"}, "notes_on_the_results": {"notes": ["The undoped crystal's own electrons and holes change the coefficient by 10 μV/K or more up to 10¹⁹ per cm³ at 300 K, up to 10²⁰ at 600 K and up to 10²⁰ at 900 K, and the second set's often at heavier doping and lower temperature too. Those values hang on the overlap, and on giving electrons and holes the same relaxation time. r²SCAN can close a real gap. HSE06 gives these bands a gap of 0.40 eV.", "The bands have an overlap of 0.03 eV, against a gap or overlap of under 0.05 eV without spin–orbit coupling. A narrow gap or an overlap can change much with the method, and these results with it.", "Within 0.3 eV of their bottom, the conduction bands have minima at the zone-boundary point k = (0, 0.5, 1) (3 valleys), at a point near k = (0.01, 0, 0.2) (one valley, with one spin, 0.03 eV higher) and at Γ (one valley, with one spin, 0.04 eV higher). Here k is in the reciprocal axes of the conventional cell. Valleys with a barrier of under 15 meV between them count as one. Where the coupling parts the spins, a valley that is named for a point may lie beside it.", "If the real crystal has a gap, even HSE06 may leave it too narrow or closed, since the structure was relaxed without one, which can move the bonds that set it.", "The undoped values hang on the overlap, and the coefficient above all on the assumption that electrons and holes have the same relaxation time.", "The highest power factor is sought among the dopings of 10¹⁷ to 10²¹ per cm³ that give the coefficient the carriers' own sign, and leave the Fermi level within 0.5 eV of the overlap. At 300, 600 and 900 K its coefficient is under 100 μV/K in size, so the carriers' own conduction of heat would leave a poor thermoelectric."]}, "run_times": {"this_property": ["r²SCAN+SOC single point with band energies, 4 runs (4 atoms, 864 k-points): from 11 s (bands at 58 k-points) to 42 s (bands at 210 k-points) on 16 vCPUs, summing to 87 s.", "BoltzTraP2, band interpolation and Boltzmann transport (4 atoms, 10 bands, 541 irreducible k-points): 31 s on 4 vCPUs (Intel Xeon).", "BoltzTraP2, band interpolation and search for valleys (4 atoms, 10 bands, 541 irreducible k-points): 30 s on 4 vCPUs (Intel Xeon).", "Together these used 27 vCPU-minutes."]}}